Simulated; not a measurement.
{"formula": "Pd7Cu2", "space_group": "C2/m", "property": "magnetic moments under pressure", "method": {"name": "r²SCAN, from cells of slightly less and more volume with the shape and atoms relaxed, at 0 K", "program": "dft", "known_error": "In our tests of r²SCAN on three strongly magnetic metals, the net moment's fall with pressure was within 12% of the measured one in two of them, but three times too small in YFe₂, and in 29 crystals whose d ln m/d ln V was 1 or more, another meta-GGA found no magnetic order in half, and typically differed by a factor of two in the rest."}, "caution": "The crystal's structure or ground state is in some doubt; see the notes after the results.", "values": {"log_moment_slope_with_log_volume": 9.1, "hydrostatic_bulk_modulus_GPa": 178}, "structure": {"cell": {"a": 11.585, "b": 3.845, "c": 6.06, "beta": 108.48}, "sites": [["Pd", "2a", 0, 0, 0], ["Pd", "4i", 0.1146, 0, 0.6758], ["Pd", "4i", 0.2223, 0, 0.3224], ["Pd", "4i", 0.4454, 0, 0.6737], ["Cu", "4i", 0.3313, 0, 1]], "relaxed_in": "r²SCAN", "starting_structure": "a guess, made by putting other elements into another crystal's structure, and relaxing or resizing it with learned potentials"}, "ground_state": {"method": "r²SCAN", "program": "dft", "energy_above_hull_meV_per_atom": 6, "magnetic_order": "ferromagnetic", "kind_of_order_is_decided_in_this_method": false}, "notes_on_the_results": {"notes": ["With 2% less and more volume (steps of 0.02 in ln V), and the shape and atoms relaxed, in the same magnetic order, the pressure changes by +3.76 and −3.37 GPa, which is a bulk modulus of 178 GPa. Each 1% of volume changes a by 0.29%, b by 0.35% and c by 0.36%, and the angles too.", "The integral of the spin density's size, which is 0.12 μB per atom, changes by −19.56% when squeezed and by +16.85% when stretched, so d ln m/d ln V is 9.10. The net moment changes by −0.191 and +0.163 μB per formula unit.", "The remaining notes are on the crystal's structure and ground state.", "The magnetic order is undecided, since the lowest states are too close to rank with confidence. DFT often gives a metal weak moments that the real one lacks, so this one's may not be real."]}, "run_times": {"this_property": ["r²SCAN relaxation in a fixed cell, 9 runs (9 atoms, 784 k-points, spin-polarised): from 28 s (1 step) to 2.6 min (3 steps) on 16 vCPUs, summing to 8.9 min."]}}